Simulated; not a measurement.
{"formula": "RuRhPt6", "space_group": "C2/m", "property": "magnetic ordering temperature, exchange couplings and magnons", "method": {"name": "r²SCAN linear response, with a classical Monte Carlo", "program": "The DFT code and UppASD 6.0.2"}, "notes": ["The spins are turned slightly, with all the electrons free to relax, and the energy is mapped on E = −Σ J e·e over pairs of unit vectors, so a positive J favours parallel spins.", "The model leaves out anisotropy, which can hold a collinear order against a small gain.", "The Curie–Weiss temperature is much rougher than an ordering temperature, and can have the wrong sign where couplings compete.", "A coupling's neighbours are the number of such pairs that an atom of its first site has, on average.", "An element's sites are numbered as they come in the structure.", "The values leave out spin–orbit coupling.", "The remaining notes are on the crystal's structure and ground state.", "The magnetic orders were compared without spin–orbit coupling, which is strong on Ru, and can change which is lowest.", "r²SCAN can give a metal moments that are too large, or that the real one lacks, and can choose the wrong order."], "caution": "Some of these results are doubtful; see the notes after them.", "structure": {"cell": {"a": 8.772, "b": 3.899, "c": 7.795, "beta": 116.42}, "sites": [["Ru", "2a", 0, 0, 0], ["Rh", "2c", 0, 0, 0.5], ["Pt", "4i", 0.2498, 0, 0.8756], ["Pt", "4i", 0.2505, 0, 0.3746], ["Pt", "4i", 0.4989, 0, 0.7529]], "relaxed_in": "r²SCAN", "starting_structure": "a calculated one from the Alexandria database"}, "values": {"curie_temperature_K": null, "mean_field_temperature_K": null, "curie_weiss_temperature_K": 137, "model_keeps_the_order": false, "magnon_bandwidth_meV": null, "mean_spins_with_what_they_induce_μB": {"Ru": 1.76, "Rh": 1.14}, "chief_couplings": [{"pair": "Ru–Rh", "distance_Å": 3.9, "neighbours": 2, "J_meV": 4.86}, {"pair": "Ru–Rh", "distance_Å": 4.8, "neighbours": 4, "J_meV": 3.75}, {"pair": "Ru–Rh", "distance_Å": 5.51, "neighbours": 4, "J_meV": -1.63}, {"pair": "Ru–Ru", "distance_Å": 3.9, "neighbours": 2, "J_meV": 5.61}, {"pair": "Ru–Ru", "distance_Å": 11.02, "neighbours": 4, "J_meV": 3.16}, {"pair": "Rh–Rh", "distance_Å": 3.9, "neighbours": 2, "J_meV": 5.29}, {"pair": "Rh–Rh", "distance_Å": 4.8, "neighbours": 4, "J_meV": 3.46}]}, "ground_state": {"method": "r²SCAN", "program": "dft", "energy_above_hull_meV_per_atom": 16, "magnetic_order": "ferromagnetic"}, "notes_on_the_results": {"notes": ["In this calculation it is a metal. The moments on Pt1 (0.22 μB), Pt2 (0.25 μB) and Pt3 (0.11 μB) count as induced, and not as spins. Induced moments are by Hirshfeld's partitioning.", "All of one atom's couplings add up to: Ru +32.2, Rh +49.3 meV. The model fades them out between 12 and 24 Å, and each sum is of the faded ones, though the chief couplings are given whole.", "Cooled in UppASD, the model ends in a spiral or canted state, 0.33 meV per spin below this order. That gain is 1.6% of the cooled state's energy. In that state the Ru–Rh pairs at 3.90 Å that are parallel in this order have a mean cosine of +0.76, and the Ru–Rh pairs at 4.80 Å that are parallel in this order have a mean cosine of +0.78.", "In a classical Monte Carlo (UppASD) the cooled state orders at 120 K, against 164 K in mean field. Since that state isn't the collinear order that was calculated, neither of its temperatures is given as a value. Couplings from small turns may not hold so far from the calculated order, so they suggest only that turning some spins would lower it. Pairs with the small moments of Rh carry 68% of the couplings. Such moments change their size as they turn, which the model leaves out, so the temperatures are rough.", "The response is on a k-mesh of 810 points, with a smearing of 0.1 eV.", "A metal's distant couplings converge slowly. In our test on 142 metals of up to 16 atoms, by the force theorem, a k-mesh 1.5 times as fine, with the couplings faded out by 36 Å, changed the mean-field temperature by a median 1%. It changed those stiffnesses and magnon speeds that we would give as values by a median 3%, and one in ten by over 14%, and it reversed the order's stability against small turns in 9 of the metals."]}, "run_times": {"this_property": ["r²SCAN single point (8 atoms, 120 k-points, spin-polarised, light settings): 12 s on 4 vCPUs (AMD EPYC).", "r²SCAN single point with exchange couplings (8 atoms, 810 k-points, spin-polarised): 19 min on 16 vCPUs (Intel Xeon).", "UppASD, classical Heisenberg Monte Carlo temperature scan with the model's ground state (2 spins and 974 couplings per cell, supercells of some thousands of spins): 12 min on 2 vCPUs (AMD EPYC).", "Together these used 5.4 vCPU-hours."]}}